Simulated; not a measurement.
{"formula": "HgRh2Se4", "space_group": "Fd-3m", "property": "point defect", "of": {"defect": "Rh vacancy"}, "method": {"name": "r²SCAN supercell at one k-point, searched from several starting structures in PBEsol, corrected for its size, and set against HSE06's band edges", "program": "VASP 6.6.1, with our DFT code for the band edges and the permittivity, and pydefect 0.10.1 for the correction"}, "notes": ["Charges from +1 to −3 were calculated, in a supercell of 56 atoms whose images lie 10.7 Å apart. There, at one mean-value k-point, away from Γ, VASP relaxed 20 defect structures with PBEsol, and then, with r²SCAN, the best at each charge that the defect held. A relaxation stops, often at its first step in the second functional, once it is predicted to gain under 4 meV more in the first or 8 meV in the second, and that gain is counted. One that runs out of steps may have up to 50 meV left. The size correction (after Kumagai and Oba) uses a static permittivity of 19.0, from our DFT code's perturbation theory with r²SCAN. That functional gives this crystal a direct gap of only 0.50 eV, so the permittivity is a rough one, from a coarse k-mesh that avoids the points of high symmetry."], "caution": "The crystal's structure or ground state is in some doubt; see the notes after the results.", "values": {"host_band_gap_eV": 0.95, "stable_charges": [1, -1, -2, -3], "transition_levels": [{"charges": "+1/-1", "above_valence_band_eV": 0.28, "below_conduction_band_eV": 0.67}, {"charges": "-1/-2", "above_valence_band_eV": 0.78, "below_conduction_band_eV": 0.17}, {"charges": "-2/-3", "above_valence_band_eV": 0.91, "below_conduction_band_eV": 0.04}], "formation_energy_with_fermi_level_at_valence_band_top_eV": {"+1": 2.2, "0": 2.61, "-1": 2.76, "-2": 3.54, "-3": 4.45}, "formation_energy_with_fermi_level_in_mid_gap_eV": 2.28, "growth_for_these_energies": {"favours_the_defect": "most", "chemical_potentials_from_elements_at_0_K_eV": {"Rh": -0.59}, "in_equilibrium_with": ["elemental Hg", "solid HgRh₄Se₈ (structure by analogy)", "solid HgSe from the Materials Project"]}, "opposite_growth": {"chemical_potentials_from_elements_at_0_K_eV": {"Rh": -0.38}, "in_equilibrium_with": ["elemental Hg", "solid RhHg₄ from OQMD"], "adds_to_formation_energy_eV": 0.22}, "unpaired_electrons": {"+1": 0, "-1": 0, "-2": 1, "-3": 0}, "capture_of_a_carrier": {"charge_before": 1, "captures": "electron", "zero_phonon_line_eV": 0.54, "relaxation_energy_eV": 0.58, "mean_phonon_energy_meV": null, "huang_rhys_factor": null, "classical_barrier_to_nonradiative_capture_eV": null, "emission_peak_if_radiative_eV": null, "emission_width_at_300_K_eV": null}}, "structure": {"origin_choice": 2, "cell": {"a": 10.717}, "sites": [["Hg", "8a", 0.125, 0.125, 0.125], ["Rh", "16d", 0.5, 0.5, 0.5], ["Se", "32e", 0.268, 0.268, 0.268]], "relaxed_in": "r²SCAN", "starting_structure": "a calculated one, made by putting other elements into a structure from the Materials Project or the Crystallography Open Database and relaxing it with the learned potential PET-OMat"}, "ground_state": {"method": "r²SCAN", "program": "our DFT code", "energy_above_hull_meV_per_atom": 2, "magnetic_order": "none"}, "notes_on_the_results": {"notes": ["Aligned by the mean electrostatic potential, HSE06's valence-band top lies 0.28 eV below r²SCAN's, and its conduction-band bottom 0.26 eV above r²SCAN's, whose gap is 0.40 eV with the supercell's settings. These values leave out spin–orbit coupling, which narrows the ground state's gap by 0.09 eV. Unless it is said below, a deep level stays put while those edges move, so its depth changes by that edge's shift.", "The level (+1/−1) takes more than one electron at once (negative U), and there the charge 0 lies 0.13 eV higher.", "At a charge of −3, its 6 nearest Se (at first 2.50 Å away) move about 0.05 Å inwards. At a charge of −2, with one unpaired electron, its 6 nearest Se (at first 2.50 Å away) move about 0.05 Å inwards. At a charge of −1, its 6 nearest Se (at first 2.50 Å away) move about 0.05 Å inwards. At a charge of +1, one Se atom nearby moves 2.3 Å, into the empty site, and then has 5 Se at 2.60 to 2.82 Å.", "These energies put the crystal 2 meV per atom above its competing phases of other formulas, which is within the functional's error, so it is taken as level with them, which narrows the chemical potentials' range or fixes them.", "At a charge of +1 the defect can capture an electron from the conduction-band bottom, which frees 0.54 eV. The atoms then rearrange, by 32.0 amu^½ Å in mass-weighted distance, and give 0.58 eV to phonons, which is more than that, so it gives off no light. An atom moves by 1.5 Å or more, so that distance is too long if a like site lies nearer. By the forces that set off that motion, the phonons' mean energy is 5 meV, and so the Huang–Rhys factor is 127. The two states' parabolas cross 0.00 eV up, which is the classical barrier to capture without light. Any error in HSE06's gap passes into these energies. This capture is at the level (+1/0), 0.41 eV above the valence-band top and 0.54 eV below the conduction-band bottom. That isn't among the levels above, since the state at a charge of 0 misses being stable by 0.13 eV where it comes nearest. In that state, with one unpaired electron and 50% of the atoms' spin on eight Se, its 6 nearest Se (at first 2.50 Å away) move about 0.05 Å inwards. One pair of parabolas doesn't describe so long a move, so the phonons' energy, the Huang–Rhys factor and the barrier can't be trusted. In our tests in GaN, this method's emission peaks were 0.15 to 0.9 eV too low.", "At a charge of −1 or above, the vacancy's holes can bond the anions around it in many ways. So further starting structures brought those anions together, or moved one towards the empty site. The most promising new structures, if any, were also relaxed in r²SCAN, and count where it finds them clearly lower. A still lower one isn't ruled out. That near the conduction-band bottom, and at so high a charge, (−1/−2) and (−2/−3) may not lie in the gap at all, given the error of the correction for the cell's size. Not every starting structure settled in the search for a distortion that traps a hole at a charge of −3, so a lower state at a charge of −2 may have been missed.", "The level (−1/−2) lies inside r²SCAN's own conduction band, and would leave the gap if it moved with that edge to HSE06's. The level (−2/−3) lies inside r²SCAN's own conduction band, and would leave the gap if it moved with that edge to HSE06's. The charge −2 is stable by only 0.06 eV, which is within this method's error, so it may not be stable at all. At a charge of +1 it has in effect become Se on Rh's site beside a vacancy of Se. No barrier to that change was calculated, so a plain vacancy may persist, with other levels. Only the nearest neighbours are listed, so longer bonds may be left out.", "The remaining notes are on the crystal's structure and ground state.", "In r²SCAN, a gap as narrow as this crystal's is often half the real one, or less."], "on_the_method": {"known_error": "This sort of defect wasn't checked systematically, but donors' levels deeper than 0.1 eV were 0.4 eV from measured ones on average, and anion vacancies' 0.6 eV; formation energies were 0.5 eV off for Schottky and Frenkel pairs, nearly all in halides, and a like calculation of neutral oxygen vacancies was 0.8 eV off."}}, "run_times": {"this_property": ["Our DFT code, r²SCAN single point (14 atoms, 3×3×3 k-mesh): 9 s on 4 vCPUs (Intel Xeon).", "Our DFT code, HSE06 single point with band energies (14 atoms, 4×4×4 k-mesh, bands at 2 k-points): 2.0 min on 16 vCPUs (Intel Xeon).", "Our DFT code, HSE06 single point (14 atoms, 4×4×4 k-mesh): 22 s on 16 vCPUs (AMD EPYC).", "Our DFT code, r²SCAN single point with band energies (14 atoms, 4×4×4 k-mesh, bands at 4 k-points): 17 s on 4 vCPUs (Intel Xeon).", "Our DFT code, r²SCAN DFPT permittivity and Born charges with their ground state (14 atoms, 3×3×3 k-mesh): 8.6 min on 4 vCPUs (Intel Xeon).", "Our DFT code, r²SCAN DFPT Γ-point phonons with their ground state (14 atoms, 3×3×3 k-mesh): 14 min on 16 vCPUs (Intel Xeon).", "pydefect, finite-size charge corrections, 24 runs: 2 to 3 s each on 4 vCPUs, summing to 63 s.", "Its runs, timed or not, include those on the perfect crystal, and any on an element, but not those behind its hull of competing phases."]}}